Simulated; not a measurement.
{"property": "core-level binding energies and their shifts (XPS)", "surface": "amorphous InGaZnO₄ with 6.9 OH per nm²", "species": "What this step leaves on the surface.", "step": "Co-reactant's ligand exchange, on amorphous InGaZnO₄ with 6.9 OH per nm²: first ZrCl₄ binds at O–H and loses Cl as HCl; and in this step H₂O replaces the grafted group's Cl with OH, releasing HCl", "equation": "O–ZrCl₃* + H₂O → O–ZrCl₂(OH)* + HCl", "notation": "A star marks what is bound to the surface. The atoms before a grafted atom count the surface's hydrogens that its ligands have taken, and it may be bonded to more.", "molecules": ["ZrCl₄, zirconium tetrachloride", "H₂O, water", "HCl, hydrogen chloride"], "structure_from": "r²SCAN+rVV10 in our DFT code relaxed it, after a search with a learned potential. In that functional the step's energy is +0.41 eV, where a negative one is downhill. That doesn't show that the step occurs, and the product may have lower forms.", "series": ["Core levels after a step on several surfaces: first ZrCl₄ binds at X–H and loses Cl as HCl; and in this step H₂O replaces the grafted group's Cl with OH, releasing HCl, changing the surface", "Core levels after a step on amorphous InGaZnO₄ with 6.9 OH per nm²: first MCl₄ binds at O–H and loses Cl as HCl; and in this step H₂O replaces the grafted group's Cl with OH, releasing HCl, changing the central atom M", "Core levels after a step on amorphous InGaZnO₄ with 6.9 OH per nm²: first ZrL₄ binds at O–H and loses L as HL; and in this step H₂O replaces the grafted group's L with OH, releasing HL, changing the ligand L"], "slab": "The slab was cut from a glass that the learned potential PET-MAD-S 1.6 quenched from the melt, and that r²SCAN+rVV10 relaxed to zero stress. Its lower part is held, and carries three split water molecules. That potential placed the water, and annealed the slab, and r²SCAN+rVV10 then chose among several forms. Here its cell has 56 O, 12 Zn, 12 In, 12 Ga, 14 H, Zr and 2 Cl in all, on 1.16 nm², which makes 0.86 of the added species per nm². This is one patch of 1.2 nm² of one glass, whose sites differ from each other and from other patches'. The clean face is metastable, as a rearranged form of a slab of 105 atoms lies about 0.4 eV lower in r²SCAN+rVV10.", "definition": "A binding energy is the energy that takes one electron out of that atom's core shell, with the other electrons relaxed and the nuclei held, as in the main line of an X-ray photoelectron spectrum (XPS). It counts from the clean face's vacuum level, with the substrate's own lines held where they are on the clean face, as spectra are aligned in practice. A measured spectrum counts from the sample's Fermi level, and so lies several eV lower, so it's the distances between the lines here, the substrate's included, that compare with one. A shift is this line less the other, so that a positive one is a higher binding energy. Its initial-state part is the change in the depth of the shell's Kohn–Sham level without a hole, and its final-state part is the rest, which is negative where the hole is better screened. Satellites, multiplets and vibrations are left out.", "method": "Plane-wave PAW DFT in VASP 6.6.1, in r²SCAN, HSE06 and PBEsol, all on that one structure, with a cutoff of 450 eV, real-space projectors, Gaussian smearing of 0.05 eV, the Γ point, and the Coulomb kernel cut off across the vacuum. The PAW files are O, Zn, In_d, Ga_d, H, Zr_sv and Cl_GW. Each energy is the difference of two self-consistent total energies, with and without the hole (ΔSCF). The hole is spherical and has no spin, and the rest of the core is frozen. The runs have no spin. The electron leaves the slab. Our own classical correction turns the thin slab, with a hole in every cell, into a thick solid with one hole. It treats the hole as a charge in a layered dielectric (after Komsa and Pasquarello, Phys. Rev. Lett. 110, 095505, 2013), whose permittivity is the slab's own answer to a field in r²SCAN. With a hole the bands' fillings are held, with few or no empty bands, so VASP's warnings of too few bands and of their order are expected. The energy is minimised until a step gains under 3 meV, or for at most 16 steps (twice, if those still gain over 30), in PBEsol from the ground state's orbitals, and then in each other functional from the last one's. That aims at the state which grows out of the ground state, though where the hole pulls an empty level down, electrons can drift into it. Charges are Bader's, from critic2, and count the hole's own. They're only a rough guide to a shift, since a hole makes its atom's basin swell, and the border between two atoms of one element moves easily. So a species' gain of Bader electrons overstates what the hole draws from the slab, most of all where its atom is bonded to the surface. A bond here is a distance within about 0.4 Å of the sum of two covalent radii.", "scale": "The calculation gives only differences, so each functional is made to match one measured line of each element, which no shift depends on: Zr 3d5/2 at 178.8 eV from the Fermi level in zirconium (as given by the X-Ray Data Booklet), with HSE06 made to match r²SCAN on ZrCl4 gas instead; O 1s at 539.9 eV in H2O gas (as given by Ozaki et al., 2016); Cl 2p3/2 at 207.39 eV in HCl gas (as given by Beach, 1985); In 3d5/2 at 443.9 eV from the Fermi level in indium (as given by the X-Ray Data Booklet), with HSE06 made to match r²SCAN on InMe3 gas instead; Zn 2p3/2 at 1021.8 eV from the Fermi level in zinc (as given by the X-Ray Data Booklet), with HSE06 made to match r²SCAN on ZnMe2 gas instead; Ga 2p3/2 at 1116.4 eV from the Fermi level in gallium (as given by the X-Ray Data Booklet), with HSE06 made to match r²SCAN on GaMe3 gas instead. ", "known_errors": "Our lab check was on OH, water and small molecules on oxides, half of them on TiO₂. r²SCAN missed 14 measured shifts between two lines of one element in one sample by 0.30 eV on average, or 11% of their mean size (HSE06 by 0.31 eV and PBEsol by 0.29 eV), and by 1.1 at most, and had the right sign in 14 of the 14 of 0.2 eV or more. It missed 4 distances between lines of unlike elements by 0.34 eV on average, or 0.16% (HSE06 by 0.26 eV and PBEsol by 0.53 eV), and by 0.5 at most. That met our own marks. It had no case like this one, with such a species on this sort of substrate, so these values' errors may be larger. A transition metal's own line in a compound is less sure: r²SCAN missed 6 measured shifts of Ti, Cr, Fe and Co between gases by 0.45 eV on average, or 18% (HSE06 by 0.30 eV). The scale of Zr, In, Zn and Ga is set in a metallic crystal, and carries over to other materials less well. On such scales r²SCAN's binding energies of gases were off from measurements by -0.1 to +0.1 eV for Sn, -1.2 to -0.3 eV for Ti, -1.1 to -0.3 eV for Cr, +0.3 to +0.4 eV for Fe and +0.2 to +0.9 eV for Co (at most 0.3%), and no other element was tested. A distance between such a line and another element's has that error too, and shifts between like compounds should be surer. On the molecules by which we chose the PAW files, r²SCAN's shifts differed on average from those of all-electron PySCF, whose whole core relaxes, by 0.05 eV for Zr (2%; 4 molecules; 0.05 eV in the final-state part alone), 0.03 eV for O (2%; 8 molecules; 0.05 eV in the final-state part alone), 0.09 eV for Cl (3%; 7 molecules; 0.03 eV in the final-state part alone), 0.04 eV for In (2%; 3 molecules; 0.08 eV in the final-state part alone), 0.14 eV for Zn (6%; 3 molecules; 0.29 eV in the final-state part alone) and 0.04 eV for Ga (2%; 4 molecules; 0.29 eV in the final-state part alone). In tests on a few insulators and semiconductors, a line moved by 0.03 eV on average and 0.16 at most with the holes twice as far apart, at the same coverage (21 holes, in PBEsol); by 0.03 eV on average and 0.10 at most with a thicker slab (9 holes, in PBEsol); by 0.01 eV on average and 0.08 at most with a finer k-mesh (15 holes, in PBEsol); by 0.03 eV on average and 0.13 at most with a cutoff of 600 eV and exact projectors (9 holes, in r²SCAN). Between our thin slabs of one compound, the distance of the substrate's own lines from each other varies by up to about 0.4 eV (0.7 in SrTiO₃). No shift of a surface species from a free molecule was checked against measurements, and such a one also has the error of the face's vacuum level. The lines are for this coverage, and include the field of the species in the other cells. In three PBEsol tests outside metals, a quarter of the coverage moved a line by 0.14 to 0.37 eV, or 14 to 27% of the species' change to the vacuum level. A line also depends on its structure: bonds 0.02 Å shorter moved one molecule's Hf 4f by 0.22 eV.", "doubts_on_the_structure": ["Each line's atom is described by its bonds in the structure that was used."], "substrate": {"about": "Its own lines are of a hole on one atom near the clean slab's middle, which is only 5 Å under its outermost atoms, moved by their initial-state shifts to the mean of that element's atoms there.", "binding_energy_eV": {"In 3d5/2": {"r²SCAN": 448.97, "HSE06": 449.05, "PBEsol": 448.82}, "Ga 2p3/2": {"r²SCAN": 1121.72, "HSE06": 1121.84, "PBEsol": 1121.49}, "Zn 2p3/2": {"r²SCAN": 1025.85, "HSE06": 1025.97, "PBEsol": 1025.75}, "O 1s": {"r²SCAN": 534.55, "HSE06": 534.54, "PBEsol": 534.64}}, "standard_deviation_of_those_atoms'_levels_in_r²SCAN_eV": {"In": 0.35, "Ga": 0.36, "Zn": 0.21, "O": 0.43}, "electronic_permittivity_in_the_slab's_middle_in_r²SCAN": 4.0, "change_of_the_vacuum_level_from_the_clean_face's_in_r²SCAN_eV": 1.37}, "lines": [{"line": "Zr 3d5/2", "atom": "Zr1", "which_is": "Zr in Cl2HOZr, bonded to O and 2 Cl, and to 2 O of the surface", "atoms_like_it_with_itself": 1, "bond_lengths_ang": {"O": [2.14], "Cl": [2.36, 2.47], "surface O": [1.95, 2.06]}, "height_over_the_clean_face's_outermost_heavy_atom_ang": 0.9, "binding_energy_eV": {"r²SCAN": 186.29, "HSE06": 186.37, "PBEsol": 185.91}, "shifts": [{"from": "free ZrCl4's Zr bonded to 4 Cl", "eV": {"r²SCAN": -3.06, "HSE06": -2.98, "PBEsol": -3.05}, "initial-state_part_in_r²SCAN_eV": -2.12, "final-state_part_in_r²SCAN_eV": -0.94}], "in_r²SCAN": {"bader_charge_without_and_with_the_hole_e": [2.52, 2.51], "species'_gain_of_bader_electrons_with_the_hole": 0.5, "correction_for_the_hole's_images_already_included_eV": 3.02}}, {"line": "O 1s", "atom": "O2", "which_is": "O in Cl2HOZr, bonded to H and Zr, and to In of the surface", "atoms_like_it_with_itself": 1, "bond_lengths_ang": {"H": [0.96], "Zr": [2.14], "surface In": [2.19]}, "height_over_the_clean_face's_outermost_heavy_atom_ang": 0.3, "binding_energy_eV": {"r²SCAN": 536.18, "HSE06": 536.22, "PBEsol": 536.15}, "shifts": [{"from": "the substrate's own line", "eV": {"r²SCAN": 1.64, "HSE06": 1.68, "PBEsol": 1.51}, "initial-state_part_in_r²SCAN_eV": 0.34, "final-state_part_in_r²SCAN_eV": 1.3}, {"from": "free H2O's O bonded to 2 H", "eV": {"r²SCAN": -3.72, "HSE06": -3.68, "PBEsol": -3.75}, "initial-state_part_in_r²SCAN_eV": -0.49, "final-state_part_in_r²SCAN_eV": -3.23}], "in_r²SCAN": {"bader_charge_without_and_with_the_hole_e": [-1.33, -0.82], "species'_gain_of_bader_electrons_with_the_hole": 0.23, "correction_for_the_hole's_images_already_included_eV": 2.95}}, {"line": "Cl 2p3/2", "atom": "Cl3", "which_is": "Cl in Cl2HOZr, bonded to Zr", "atoms_like_it_with_itself": 2, "bond_lengths_ang": {"Zr": [2.47]}, "hydrogen_bonds": ["accepted from O, 2.41 Å from the H"], "height_over_the_clean_face's_outermost_heavy_atom_ang": 1.2, "binding_energy_eV": {"r²SCAN": 202.89, "HSE06": 202.95, "PBEsol": 202.92}, "shifts": [{"from": "free ZrCl4's Cl bonded to Zr", "eV": {"r²SCAN": -3.1, "HSE06": -3.08, "PBEsol": -3.09}, "initial-state_part_in_r²SCAN_eV": -2.16, "final-state_part_in_r²SCAN_eV": -0.94}], "in_r²SCAN": {"bader_charge_without_and_with_the_hole_e": [-0.7, 0.04], "species'_gain_of_bader_electrons_with_the_hole": 0.2, "range_of_the_like_atoms'_initial-state_shifts_from_this_one_eV": [0.0, 0.09], "correction_for_the_hole's_images_already_included_eV": 3.06}}, {"line": "O 1s", "atom": "O4", "which_is": "surface O bonded to H and In, and to Zr of the species", "atoms_like_it_with_itself": 1, "bond_lengths_ang": {"H": [1.0], "In": [2.2], "species Zr": [2.06]}, "hydrogen_bonds": ["donated to O, 1.60 Å from the H"], "height_over_the_clean_face's_outermost_heavy_atom_ang": 0.0, "binding_energy_eV": {"r²SCAN": 535.38, "HSE06": 535.39, "PBEsol": 535.38}, "shifts": [{"from": "the substrate's own line", "eV": {"r²SCAN": 0.83, "HSE06": 0.85, "PBEsol": 0.74}, "initial-state_part_in_r²SCAN_eV": -0.08, "final-state_part_in_r²SCAN_eV": 0.91}], "in_r²SCAN": {"bader_charge_without_and_with_the_hole_e": [-1.32, -0.81], "correction_for_the_hole's_images_already_included_eV": 2.9}}, {"line": "In 3d5/2", "atom": "In5", "which_is": "surface In bonded to 5 O, and to O of the species", "atoms_like_it_with_itself": 1, "bond_lengths_ang": {"O": [2.07, 2.14, 2.18, 2.2, 2.31], "species O": [2.19]}, "height_over_the_clean_face's_outermost_heavy_atom_ang": -1.2, "binding_energy_eV": {"r²SCAN": 449.17, "HSE06": 449.26, "PBEsol": 449.03}, "shifts": [{"from": "the substrate's own line", "eV": {"r²SCAN": 0.2, "HSE06": 0.21, "PBEsol": 0.21}, "initial-state_part_in_r²SCAN_eV": -0.12, "final-state_part_in_r²SCAN_eV": 0.32}], "in_r²SCAN": {"bader_charge_without_and_with_the_hole_e": [1.98, 2.44], "correction_for_the_hole's_images_already_included_eV": 2.77}}, {"line": "Zn 2p3/2", "atom": "Zn6", "which_is": "surface Zn bonded to 4 O", "atoms_like_it_with_itself": 1, "bond_lengths_ang": {"O": [1.87, 1.95, 2.01, 2.02]}, "height_over_the_clean_face's_outermost_heavy_atom_ang": -2.6, "binding_energy_eV": {"r²SCAN": 1025.87, "HSE06": 1025.99, "PBEsol": 1025.77}, "shifts": [{"from": "the substrate's own line", "eV": {"r²SCAN": 0.02, "HSE06": 0.02, "PBEsol": 0.02}, "initial-state_part_in_r²SCAN_eV": -0.05, "final-state_part_in_r²SCAN_eV": 0.07}], "in_r²SCAN": {"bader_charge_without_and_with_the_hole_e": [1.29, 1.89], "correction_for_the_hole's_images_already_included_eV": 2.65}}, {"line": "O 1s", "atom": "O7", "which_is": "surface O bonded to 2 Zn, and to Zr of the species", "atoms_like_it_with_itself": 1, "bond_lengths_ang": {"Zn": [1.96, 1.97], "species Zr": [1.95]}, "height_over_the_clean_face's_outermost_heavy_atom_ang": -0.2, "binding_energy_eV": {"r²SCAN": 534.87, "HSE06": 534.85, "PBEsol": 534.99}, "shifts": [{"from": "the substrate's own line", "eV": {"r²SCAN": 0.32, "HSE06": 0.32, "PBEsol": 0.34}, "initial-state_part_in_r²SCAN_eV": 0.04, "final-state_part_in_r²SCAN_eV": 0.28}], "in_r²SCAN": {"bader_charge_without_and_with_the_hole_e": [-1.25, -0.78], "correction_for_the_hole's_images_already_included_eV": 2.91}}], "agreement_of_the_functionals": {"shifts_whose_sign_they_agree_on": 7, "shifts_whose_sign_they_disagree_on": 0, "other_shifts_within_0.1_eV_of_zero_in_one_or_more": 1, "their_mean_span": "0.06 eV, or 4% of the shifts' mean size"}, "clean_face's_top_atoms'_binding_energies_in_r²SCAN_eV": ["O bonded to H, Ga and In, 2.7 Å deep: 535.99", "O bonded to H, Ga and In, 0.3 Å deep: 537.20", "Zn bonded to 4 O, 1.8 Å deep: 1026.25", "In bonded to 5 O, 1.4 Å deep: 449.67", "O bonded to H and Ga, 0.0 Å deep: 536.09", "O bonded to H and Ga, 0.4 Å deep: 536.46", "O bonded to H and 2 Zn, 1.8 Å deep: 536.45", "O bonded to H, In and Zn, 0.5 Å deep: 535.83"], "structure": {"about": "In Å, with z along the outward normal. The atoms with lines are numbered, and the rest of the species and the slab's nearest atoms follow.", "cell_ang": [[10.829, 0.0, 0.0], [0.318, 10.751, 0.0], [0.0, 0.0, 25.0]], "atoms": ["Zr1 0.00 0.00 0.00", "O2 1.87 0.85 -0.59", "Cl3 1.38 -2.04 0.22", "O4 -0.38 1.81 -0.92", "In5 1.39 2.38 -2.09", "Zn6 1.15 -0.92 -3.50", "O7 -1.31 -0.89 -1.13", "Cl -0.81 0.35 2.19", "H 2.70 0.38 -0.51", "H -1.08 1.85 -1.63", "O 1.13 0.95 -3.56", "O 2.15 -2.45 -2.82", "Zn -2.06 -0.16 -2.79", "Zn -1.20 -2.63 -2.06", "O -0.75 -1.56 -3.66", "O 2.34 -0.93 -5.14", "O 1.05 4.34 -1.31", "O 3.48 2.97 -2.13", "O 0.67 3.69 -3.85", "H 2.46 -2.41 -1.91", "O -1.73 1.68 -3.08", "H 3.61 3.77 -1.60", "H 0.66 4.47 -0.43", "H 1.11 -3.78 -3.31", "Zn 3.45 -2.53 -4.28", "Ga -0.08 5.05 -2.69", "Ga 2.61 0.86 -5.63", "Ga -1.21 -1.78 -5.41", "H -5.58 -1.58 -0.70", "Zn 1.79 -2.14 -6.49", "In -0.37 1.84 -4.81", "O -3.12 -3.10 -2.81", "O -3.89 -0.36 -3.34"]}, "run_times": ["the ground state of a slab in VASP, in PBEsol and then r²SCAN and then HSE06, with its answer to a field (109 atoms): 1,880 s on 16 vCPUs (Intel Xeon).", "a core hole of a slab in VASP, in PBEsol and then r²SCAN and then HSE06, 7 runs (109 atoms): 917 to 1,564 s each on 16 vCPUs (AMD EPYC, Intel Xeon)."]}